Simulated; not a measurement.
{"formula": "Sr3GeO5", "space_group": "P4/ncc", "property": "point defect", "of": {"defect": "O vacancy", "site": ["O", "4c", 0.25, 0.25, 0.2921]}, "method": {"name": "DD-RSH-CAM supercell at one k-point, with the atoms held where r²SCAN left them after a search in PBEsol, and corrected for its size", "program": "VASP 6.6.1, with our DFT code for the band gap and the permittivities, and pydefect 0.10.1 for the correction", "known_error": "Seven anion vacancies' levels were 0.2 eV from measured ones on average."}, "notes": ["In our tests on nine oxides of Zn, Cd or main-group metals, DD-RSH-CAM's gap was always wider than the measured one, by 0.7 eV on average. So this gap may be too wide, and levels may lie nearer one edge or both than is given.", "The remaining notes are on the crystal's structure and ground state.", "The gap in r²SCAN is typically 20 to 30% too narrow, by our tests."], "caution": "Some of these results are doubtful; see the notes after them.", "structure": {"origin_choice": 2, "cell": {"a": 7.074, "c": 11.116}, "sites": [["Sr", "4c", 0.25, 0.25, 0.0114], ["Sr", "8f", 0.0558, 0.9442, 0.25], ["Ge", "4b", 0.75, 0.25, 0], ["O", "4c", 0.25, 0.25, 0.2921], ["O", "16g", 0.0755, 0.663, 0.4023]], "relaxed_in": "r²SCAN", "starting_structure": "a calculated one from the Alexandria database"}, "values": {"host_band_gap_eV": 6.31, "stable_charges": [2, 1, 0], "further_charges_may_be_stable": true, "transition_levels": [{"charges": "+2/+1", "above_valence_band_eV": 3.91, "below_conduction_band_eV": 2.4}, {"charges": "+1/0", "above_valence_band_eV": 5.15, "below_conduction_band_eV": 1.16}]}, "ground_state": {"method": "r²SCAN", "program": "our DFT code", "energy_above_hull_meV_per_atom": 6, "magnetic_order": "none"}, "notes_on_the_results": {"notes": ["Charges from +2 to 0 were calculated, in a supercell of 72 atoms whose images lie 10.0 Å apart. There, at one mean-value k-point, away from Γ, VASP relaxed seven defect structures with PBEsol, and then, with r²SCAN, the best at each charge that the defect held. A relaxation stops, often at its first step in the second functional, once it is predicted to gain under 4 meV more in the first or 8 meV in the second, and that gain is counted. One that runs out of steps may have up to 50 meV left. The size correction (after Kumagai and Oba) uses a static permittivity of 11.0 to 14.0 by axis. Of two sites it is on the one that is lowest at a charge of +2, by 2.64 eV in PBEsol. Its other charges were started only there, and on another site its levels may differ.", "VASP then ran DD-RSH-CAM on three of the defect's structures and on the perfect cell, with the atoms held. Those are the states that were stable in r²SCAN or might become so, and the hybrid hasn't tested any other charge. The valence-band top is the perfect cell's highest level, moved by r²SCAN's step from its k-point to the true top, and the gap of 6.3 eV is DD-RSH-CAM's by our DFT code. DD-RSH-CAM's share of exact exchange falls from 100% at short range to 30% at long range, which is the inverse of the crystal's electronic permittivity, and is half way between at 0.3 Å.", "As the Fermi level rises through the gap, the defect's charge goes from +2 to +1, then 0. (+2/+1) lies 3.91 eV above the valence-band top and 2.40 eV below the conduction-band bottom. (+1/0) lies 5.15 eV above the valence-band top and 1.16 eV below the conduction-band bottom. No negative state was found to be stable in the gap.", "Counting from the valence-band top, the study from r²SCAN's energies, in HSE06's gap of 4.6 eV, has (+2/+1) at 2.90 eV; (+1/0) at 4.08 eV. That puts (+2/+1) 1.73 eV and (+1/0) 0.54 eV below HSE06's conduction-band bottom.", "At a charge of +2, its 5 nearest Sr (at first 2.44 to 2.60 Å away) move about 0.3 Å outwards. At a charge of +1, with one unpaired electron and 56% of the atoms' spin on five Sr, its 5 nearest Sr (at first 2.44 to 2.60 Å away) move about 0.2 Å outwards. At a charge of 0, its 5 nearest Sr (at first 2.44 to 2.60 Å away) move about 0.15 Å outwards.", "No run was made at a negative charge, since the search stops where PBEsol shows no level of the defect's own for more electrons, so such a state isn't ruled out."]}, "run_times": {"this_property": ["Our DFT code, r²SCAN DFPT permittivity and Born charges with their ground state (36 atoms, 16 k-points, further k-points of its own for the field's response): 30 s on 16 vCPUs (AMD EPYC).", "Our DFT code, RPA@r²SCAN dielectric matrix at one q-point with its ground state (36 atoms, 2 k-points, 2,320 empty bands, 100 eV screening cutoff): 4.8 min on 16 vCPUs (Intel Xeon).", "Our DFT code, DD-RSH-CAM single point (36 atoms, 18 k-points): 2.9 min on 16 vCPUs (Intel Xeon).", "Our DFT code, DD-RSH-CAM's screened stand-in single point with band energies (36 atoms, 18 k-points, bands at 1 k-point): 1.7 min on 16 vCPUs (AMD EPYC).", "Our DFT code, r²SCAN single point (36 atoms, 16 k-points): 12 s on 4 vCPUs (Intel Xeon).", "Our DFT code, HSE06 single point with band energies (36 atoms, 18 k-points, bands at 1 k-point): 2.5 min on 16 vCPUs (Intel Xeon).", "Our DFT code, r²SCAN single point with band energies (36 atoms, 32 k-points, bands at 4 k-points): 21 s on 4 vCPUs (Intel Xeon).", "Our DFT code, r²SCAN DFPT Γ-point phonons, permittivity and Born charges with their ground state (36 atoms, 16 k-points, further k-points of its own for the field's response): 1.8 min on 16 vCPUs (AMD EPYC).", "pydefect, finite-size charge corrections, 9 runs: 2 s each on 4 vCPUs (Intel Xeon), summing to 18 s.", "Its runs, timed or not, include those on the perfect crystal, and the semilocal search for the defect's structures."]}}